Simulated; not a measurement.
{"formula": "LaY7O12", "space_group": "C2/c", "property": "quasiparticle band gap", "method": {"name": "G₀W₀ from r²SCAN, without phonons or spin–orbit coupling, but for the values that name the coupling", "program": "dft", "known_error": "In our tests on 25 oxides such as SnO₂, CaO and LaAlO₃, G₀W₀ from r²SCAN missed 12 measured band gaps by 0.4 eV on average, either way, and lay 0.3 above 13 edges of absorption."}, "notes": ["r²SCAN puts the empty f levels of La among the d levels and mixes the two, which GW on fixed orbitals can't undo. Where those states form the conduction bottom, the gap can come out too wide. In our tests on eleven such crystals, a start from HSE06 gave from 0.7 eV less to 0.5 more than one from r²SCAN, and 0.2 less in the median, where in other wide gaps it gives 0.2 to 0.5 more.", "For the gap with spin–orbit coupling, each band edge is moved as the coupling moves it in r²SCAN.", "Excitons absorb light below this gap: by some tens of meV in a covalent semiconductor, by up to several tenths of an eV in an oxide, and by 1 to 4 eV where molecular ions or separate groups, such as NO₂⁻ or VO₄³⁻, hold them.", "The DFT code gives the quasiparticle levels, and our own scripts extrapolate them in plane waves and k-points and interpolate them onto a denser mesh of k-points.", "Coordinates of k are in the reciprocal axes of the conventional cell."], "caution": "Some of these results are doubtful; see the notes after them.", "structure": {"cell": {"a": 15.083, "b": 10.706, "c": 10.697, "beta": 134.75}, "sites": [["La", "4a", 0, 0, 0], ["Y", "4b", 0, 0.5, 0], ["Y", "4e", 0, 0.2235, 0.25], ["Y", "4e", 0, 0.7151, 0.25], ["Y", "8f", 0.2194, 0.2513, 0.721], ["Y", "8f", 0.2463, 0.4982, 0.5269], ["O", "8f", 0.0967, 0.3718, 0.4577], ["O", "8f", 0.1067, 0.1333, 0.7555], ["O", "8f", 0.1278, 0.3584, 0.0296], ["O", "8f", 0.1333, 0.1453, 0.2381], ["O", "8f", 0.1407, 0.404, 0.7699], ["O", "8f", 0.1463, 0.107, 0.5146]], "relaxed_in": "r²SCAN", "starting_structure": "an ordered model of a disordered alloy, made by putting other elements into a structure from the Materials Project or the Crystallography Open Database and relaxing it with the learned potential PET-OMat"}, "values": {"band_gap_eV": 6.03, "gap_type": "indirect, but nearly direct", "valence_top_at": "near k = (0, 0.67, 0)", "conduction_bottom_at": "Γ", "least_direct_gap_eV": 6.09, "least_direct_gap_at": "Γ", "numerical_error_eV": 0.1, "quasiparticle_weight_at_valence_top": 0.77, "quasiparticle_weight_at_conduction_bottom": 0.84, "gap_between_the_same_states_in_r²SCAN_eV": 4.61, "gap_between_the_same_states_with_bare_exchange_eV": 13.4, "band_gap_with_spin_orbit_eV": 6.01, "valence_top_with_spin_orbit_at": "zone-boundary point k = (1, 0, 0)", "least_direct_gap_with_spin_orbit_eV": 6.07}, "ground_state": {"method": "r²SCAN", "program": "dft", "energy_above_hull_meV_per_atom": 13, "band_gap_eV": 4.61, "magnetic_order": "none"}, "notes_on_the_results": {"notes": ["Other k-points, in another valley or along a flat band, lie so near an edge in energy that whether the gap is direct is too close to tell. Taken at face value, the valence band is 0.01 eV lower at a point near k = (0.67, 0, −0.07) than at a point near k = (0, 0.67, 0).", "On 8 k-points, with the screening and the empty bands cut off at 100 eV, G₀W₀'s gap is an unconverged 5.46 eV. Extrapolating the mesh, from 4 and 8 points, changes that by −0.01 eV. Extrapolating the basis, by runs with harder PAW files and cutoffs of up to 260 eV on a coarser mesh, and by a remainder that is fitted to higher cutoffs in small cells, changes it by +0.58 eV. An edge lies between the mesh's points, where the correction is interpolated. The numerical error is about ±0.10 eV, mostly from the basis."]}, "run_times": {"this_property": ["G₀W₀@r²SCAN quasiparticle energies with their ground state, 3 runs (40 atoms): from 44 s (4 k-points, 1,553 bands, 100 eV screening cutoff) to 2.4 min (2×2×2 k-mesh, 1,553 bands, 100 eV screening cutoff) on 16 vCPUs (AMD EPYC), summing to 4.1 min.", "G₀W₀@r²SCAN quasiparticle energies with their ground state, 2 runs (40 atoms, 1 k-point): 40 s (1,553 bands, 100 eV screening cutoff) and 88 s (1,658 bands, 105 eV screening cutoff) on 4 vCPUs (AMD EPYC).", "G₀W₀@r²SCAN quasiparticle energies with their ground state (40 atoms, 1 k-point, 5,999 bands, 260 eV screening cutoff): 2.5 min on 60 vCPUs (Intel Xeon).", "r²SCAN single point with band energies, 2 runs (40 atoms, 24 k-points, bands at 1 k-point): 10 to 11 s each on 16 vCPUs (AMD EPYC).", "r²SCAN+SOC single point with band energies (40 atoms, 24 k-points, with a search for the band edges over many further k-points): 67 s on 16 vCPUs (AMD EPYC).", "Together these used 4.1 vCPU-hours."]}}